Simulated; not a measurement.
{"formula": "Ga2AlN3", "space_group": "Imm2", "property": "elastic stiffness", "method": {"name": "r²SCAN, from the stresses under strains of about 1% with the atoms relaxed, at 0 K", "program": "dft", "known_error": "In our tests of r²SCAN on semiconductors and insulators without moments, the bulk modulus was typically 6% from the measured one (167 crystals), and the shear modulus 4%, mostly too high (57)."}, "notes": ["The constants are the independent ones, in Voigt's notation, with x along a and y in the plane of a and b.", "The first three moduli are a polycrystal's, as Hill's means of Reuss's and Voigt's bounds, and they give the sound speeds and the Debye temperature. The hydrostatic bulk modulus is a single crystal's, in the limit of zero pressure. The minimum conductivity is Cahill's estimate of what vibrations alone would carry in the same solid fully disordered, at high temperature, and isn't the crystal's.", "An elastically stable crystal can still have unstable vibrations.", "The remaining notes are on the crystal's structure and ground state.", "The gap in r²SCAN is typically 20 to 30% too narrow, by our tests."], "values": {"bulk_modulus_GPa": 201, "shear_modulus_GPa": 119, "young_modulus_GPa": 297, "poisson_ratio": 0.25, "elastically_stable": true, "elastic_constants_GPa": {"C11": 397, "C12": 52.5, "C13": 156, "C22": 396, "C23": 156, "C33": 291, "C44": 171, "C55": 171, "C66": 68.8}, "density_g_per_cm3": 5.22, "hydrostatic_bulk_modulus_GPa": 201, "bulk_modulus_bounds_GPa": [201, 201], "shear_modulus_bounds_GPa": [107, 130], "universal_anisotropy_index": 1.1, "bulk_over_shear_modulus": 1.7, "young_moduli_along_x_y_z_GPa": [311, 309, 183], "linear_compressibilities_along_x_y_z_per_TPa": [1.64, 1.65, 1.67], "longitudinal_sound_speed_km_per_s": 8.3, "transverse_sound_speed_km_per_s": 4.77, "mean_sound_speed_km_per_s": 5.29, "debye_temperature_K": 708, "minimum_lattice_thermal_conductivity_W_per_m_K": 2.0}, "structure": {"cell": {"a": 3.151, "b": 9.453, "c": 4.451}, "sites": [["Ga", "4d", 0, 0.3341, 0], ["Al", "2a", 0, 0, 0.0011], ["N", "2b", 0, 0.5, 0.7377], ["N", "4d", 0, 0.1627, 0.7565]], "relaxed_in": "r²SCAN", "starting_structure": "a calculated one from the Alexandria database"}, "ground_state": {"method": "r²SCAN", "program": "dft", "energy_above_hull_meV_per_atom": 13, "magnetic_order": "none"}, "run_times": {"this_property": ["r²SCAN relaxation in a fixed cell for the elastic constants, 6 runs (6 atoms, 243 k-points): from 8 s (3 steps) to 49 s (4 steps) on 4 vCPUs, summing to 2.1 min."]}}